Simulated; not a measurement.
{"material": "A free film of tetragonal (P4₂/nmc) Hf0.5Zr0.5O2 with (001) faces, 6 layers of cations thick, at its crystal's own lattice, with 1 × (NH3 taken up) on each face of the cell", "series": ["A free film of tetragonal (P4₂/nmc) Hf0.5Zr0.5O2 with (001) faces, 6 layers of cations thick, at its crystal's own lattice, with both faces ended alike. What changes is the ending.", "A free film of a compound in the phase tetragonal (P4₂/nmc) with (001) faces, 6 layers of cations thick, at its crystal's own lattice, with 1 × (NH3 taken up) on each face of the cell. What changes is the compound.", "A free film of Hf0.5Zr0.5O2 with faces that come from the fluorite cube's {100}, 6 layers of cations thick, at its crystal's own lattice, with 1 × (NH3 taken up) on each face of the cell. What changes is the phase and its face.", "A free film of tetragonal (P4₂/nmc) Hf0.5Zr0.5O2 with (001) faces, 6 layers of cations thick, at its crystal's own lattice, with n × (NH3 taken up) on each face of the cell. What changes is the number n."], "method": "Plane-wave PAW DFT in VASP 6.6.1, with static nuclei and a 600 eV cutoff, on a neutral periodic film of Zr6Hf6O24H6N2 with 14 Å of vacuum and a dipole correction. It was cut from the crystal's r²SCAN+rVV10 structure (indexed on a cell of 3.580, 3.580 and 5.181 Å at 90.0°, 90.0° and 90.0°), with a face of 5.063 × 5.063 Å at 90.0°. Hf and Zr fill alternate planes, which cross the film. Energies are on a 2×2 k-mesh that is shifted off Γ. Levels are on a 2×2 one with Γ, which can miss a band's edge, and so are HSE06's energies, as differences from r²SCAN+rVV10's. One-shot HSE06 is HSE06's energy and levels on r²SCAN+rVV10's orbitals, without self-consistency. There is no vibrational energy, substrate or electrode. The learned potential PET-MAD, with an electrostatic term of ours, relaxed 483 arrangements of a face on 1 cut of the crystal, with the inside held, and then 72 whole films. It also relaxed 1 start made from the forms that like films take at another thickness or strain, in a smaller cell or in a like compound, or from its own with Hf and Zr exchanged. With steps from PET-MAD, r²SCAN+rVV10 relaxed 4 structures, and this is the lowest. The others ended +0.27, +0.32 and +0.60 eV from it. One that only DFT keeps may have little or no barrier against leaving its phase. No larger cell was searched, and no other phase unless this film or a like one fell into it. Every atom was free, with no symmetry. The other functionals' values are single points on that structure and on its crystal's. By our own marks, a film keeps its phase if at most a twentieth of its middle layers' bonds break, as few are new, and as vectors they lie within 0.3 Å of the crystal's on average, and keep 40% of the differences between their lengths. A bond that moves by over 1.2 Å counts as broken.", "known_errors": ["r²SCAN+rVV10's adsorption energies of water, with no vibrations, against 10 heats measured on oxides' powders: 39% off on average (our mark is 25%), and 10 are too large in size; the changes between them are 59% off (mark 50%), and 26 of 33 go the right way. This missed our marks.", "r²SCAN+rVV10's adsorption energies of water and ammonia, with no vibrations, against 6 from thermal desorption off single faces of TiO2 and MgO: 24% off on average (our mark is 25%), and 5 are too large in size; the changes between them are 40% off (mark 50%), and 6 of 6 go the right way. This met our marks.", "r²SCAN+rVV10's surface energies with water, against 7 measured on powders: 62% off on average (our mark is 25%), and 0 are too large in size; the changes between them are 92% off (mark 50%), and 13 of 17 go the right way. This missed our marks.", "The crystals' ionisation energies in HSE06, one-shot or self-consistent, against 9 from photoemission on oxides and GaN: 7% off on average (our mark is 10%), and 3 are too large in size; the changes between them are 71% off (mark 50%), and 24 of 27 go the right way. This missed our marks.", "A search with twice the effort, from another seed, found a lower form, by over 0.02 J/m², in 3 of 34 films with an ending or moved ions that keep their phase. The largest gain was 0.09 J/m², or 8% of their mean surface energy.", "The records give the forms so found, but a film with no such start may have missed as much.", "With hydrogen on the faces, the levels depend on which of several nearly tied arrangements is lowest. In 33 of our first 94 watered films with several forms, those within 0.1 eV of each other differed by over 0.5 eV in the vacuum's step, and by up to 1.9 eV, or 30% of an ionisation energy.", "In PBEsol, Quantum ESPRESSO's energies for each area differ from VASP's by 1.1% on average, in 82 of our bare films.", "On average over the 306 of our bare Hf0.5Zr0.5O2 films that had both, one-shot HSE06 differs from self-consistent HSE06 by 0.2% in the energy for each area, +0.05 eV (+0.6%) in the ionisation energy and +0.13 eV (+2.4%) in the gap."], "doubts": ["Some of these results are doubtful; see the notes after them."], "thickness_at_the_crystal's_density_nm": 1.55, "r²SCAN+rVV10_phase": "Of the 48 bonds that its middle has as cut, it has broken 6, and it has made 0 new. As vectors they lie 0.56 Å from the crystal's, and have 161% of the differences between their lengths. The coordination there is 6.5. So it has left its phase, as it was cut. Of the compound's crystals that we calculated, each turned and strained to fit, the nearest to its middle is monoclinic (P2₁/c), with the atoms a root-mean-square 0.17 Å off, and the next is non-polar orthorhombic (Pbcn), at 0.33 Å. That is no close fit.", "energies": {"about": "The film's energy over that of its crystal and the gases, for the area of its two faces, so it's their mean. The cell takes up 2 NH3, as free molecules at 0 K.", "excess_energy_J_per_m2": {"r²SCAN+rVV10": 0.703, "r²SCAN": 0.496, "PBEsol": 0.44, "LDA": 0.51, "one-shot HSE06": 0.4, "HSE06": 0.4, "spread_as_percent_of_the_main_value": 43}, "the_compound's_usual_phase": "monoclinic (P2₁/c)", "the_film's_energy_over_that_phase's_crystal_and_the_gases_meV_per_cation": {"r²SCAN+rVV10": 281.9, "r²SCAN": 246.1, "PBEsol": 224.0, "LDA": 220.4, "one-shot HSE06": 232.2, "HSE06": 231.1}, "its_own_crystal's_part_of_that_meV_per_cation": {"r²SCAN+rVV10": 94.5, "r²SCAN": 113.7, "PBEsol": 106.7, "LDA": 84.5, "one-shot HSE06": 125.5, "HSE06": 124.3}, "coverage": "3.90 × (NH3 taken up) per nm²", "energy_of_the_change_from_the_bare_film_eV": {"for": "each (NH3 taken up)", "r²SCAN+rVV10": -1.599, "r²SCAN": -1.488, "PBEsol": -1.527, "LDA": -1.911, "one-shot HSE06": -1.436, "HSE06": -1.437, "methods_agree_on_the_sign": "yes"}}, "r²SCAN+rVV10_stress": {"about": "The film's stress beyond its crystal's, as the mean of its two faces. It's positive where a face would shrink, and x is along the cell's first axis.", "excess_stress_N_per_m": {"xx": -3.6, "yy": -2.21, "xy": -4.72}}, "levels_eV": {"the_top's_vacuum_over_the_bottom's": {"r²SCAN+rVV10": 0.0, "r²SCAN": 0.0, "PBEsol": 0.0, "LDA": 0.0, "HSE06": 0.0}, "about_the_edges": "Against the vacuum beside each face. The film's own edges are its last filled and first empty levels, wherever in the film they lie.", "the_film's_own_edges": {"r²SCAN+rVV10": {"top": {"ionisation_energy": 5.34, "electron_affinity": 0.77}, "bottom": {"ionisation_energy": 5.34, "electron_affinity": 0.77}, "gap": 4.57}, "one-shot HSE06": {"top": {"ionisation_energy": 6.09, "electron_affinity": 0.32}, "bottom": {"ionisation_energy": 6.09, "electron_affinity": 0.33}, "gap": 5.76}, "HSE06": {"top": {"ionisation_energy": 6.02, "electron_affinity": 0.63}, "bottom": {"ionisation_energy": 6.02, "electron_affinity": 0.63}, "gap": 5.4}}}, "r²SCAN+rVV10_structure": {"about": "Coordinations are Hoppe's effective ones, with their weighted bond lengths. An anion's charge is Bader's, with its hydrogens'. A face's anions are those down to 1.2 Å under its outer layer of cations.", "space_group_within_0.05_A": "P-1", "its_cut_leaves_two_like_faces": true, "the_crystal": {"coordination": 6.7, "bond_A": 2.15, "bader_charge_e": 2.68, "anions": ["8 O on 4 cations at 2.22 Å, -1.34 e"]}, "layers_of_cations_from_the_top": {"coordination": [5.3, 6.4, 6.5, 6.5, 6.3, 5.3], "bond_A": [2.077, 2.11, 2.114, 2.114, 2.11, 2.077], "bader_charge_e": [2.6, 2.66, 2.66, 2.66, 2.66, 2.6]}, "spacings_between_them_A": [2.672, 2.683, 2.665, 2.683, 2.672], "their_changes_from_the_crystal's_percent": [3.2, 3.6, 2.9, 3.6, 3.2], "each_face's_anions_and_any_foreign_ones_inside": {"top": ["1 NH3 on 1 cation at 2.38 Å, +0.05 e", "2 O on 2 cations at 2.04 Å, -1.30 e", "1 O on 3 cations at 2.06 Å, -1.30 e", "1 O on 4 cations at 2.21 Å, -1.36 e"], "bottom": ["1 NH3 on 1 cation at 2.38 Å, +0.05 e", "2 O on 2 cations at 2.04 Å, -1.30 e", "1 O on 3 cations at 2.06 Å, -1.30 e", "1 O on 4 cations at 2.21 Å, -1.36 e"]}, "cell_A": [[5.063, 0.0, 0.0], [0.0, 5.063, 0.0], [0.0, 0.0, 33.3]], "fractional_positions": {"H": "0.6094 0.7519 0.7899; 0.6203 0.0555 0.7711; 0.8768 0.8540 0.7650; 0.1189 0.6425 0.2351; 0.3768 0.4431 0.2285; 0.3845 0.7480 0.2101", "N": "0.6745 0.8641 0.7667; 0.3214 0.6339 0.2332", "O": "0.1814 0.9464 0.7326; 0.6889 0.3828 0.7230; 0.2078 0.4754 0.6812; 0.7519 0.8630 0.6682; 0.2571 0.9491 0.6542; 0.8080 0.3344 0.6397; 0.3027 0.4088 0.6010; 0.7551 0.7843 0.5857; 0.2429 0.8756 0.5751; 0.6940 0.2505 0.5590; 0.1923 0.3252 0.5207; 0.7470 0.7029 0.5047; 0.2504 0.7938 0.4951; 0.8050 0.1715 0.4791; 0.3033 0.2463 0.4408; 0.7545 0.6212 0.4248; 0.2422 0.7126 0.4141; 0.6946 0.0881 0.3988; 0.1892 0.1626 0.3601; 0.7401 0.5480 0.3457; 0.2452 0.6342 0.3316; 0.7893 0.0218 0.3187; 0.3081 0.1146 0.2768; 0.8153 0.5508 0.2672", "Zr": "0.4662 0.7169 0.7066; 0.5403 0.0934 0.6145; 0.4577 0.5694 0.5460; 0.5396 0.9274 0.4538; 0.4570 0.4034 0.3853; 0.5306 0.7806 0.2932", "Hf": "0.9682 0.1763 0.6949; 0.0410 0.6536 0.6264; 0.9592 0.0075 0.5338; 0.0381 0.4892 0.4660; 0.9563 0.8433 0.3734; 0.0288 0.3209 0.3050"}}, "notes_on_the_results": {"doubts": ["This film has left the phase that it was cut from, so its values are those of what it became, and its energy for each area isn't that phase's surface energy. ", "The bare film that its change counts from is only metastable, 0.13 J/m² over one that has left the phase, in r²SCAN+rVV10."]}, "run_times": ["a crystal's r²SCAN+rVV10 relaxation in VASP, with steps from PET-MAD, 6 runs (12 to 24 atoms): 246 to 776 s each on 16 vCPUs (AMD EPYC, Intel Xeon).", "a search of the faces with the learned potential PET-MAD, 5 runs (36 to 44 atoms): 181 to 476 s each on 16 vCPUs (AMD EPYC, Intel Xeon).", "a film's r²SCAN+rVV10 relaxation in VASP, with steps from PET-MAD, 6 runs (36 to 44 atoms): 374 to 1,929 s each on 16 vCPUs (AMD EPYC, Intel Xeon).", "relaxations with the learned potential PET-MAD, 4 runs (36 to 44 atoms): 40 to 50 s each on 8 vCPUs (AMD EPYC, Intel Xeon).", "a film's single points in VASP, in r²SCAN+rVV10, r²SCAN, PBEsol and the LDA, with Bader's charges by critic2, 2 runs (36 to 44 atoms): 443 to 801 s each on 16 vCPUs (Intel Xeon).", "a film's one-shot HSE06 single point in VASP, after one in r²SCAN+rVV10, 2 runs (36 to 44 atoms): 294 to 490 s each on 16 vCPUs (Intel Xeon).", "a film's HSE06 single point in VASP, after one in r²SCAN+rVV10, 2 runs (36 to 44 atoms): 1,664 to 2,859 s each on 32 vCPUs (AMD EPYC, Intel Xeon).", "a crystal's single points in VASP, in r²SCAN+rVV10, r²SCAN, PBEsol and the LDA, with Bader's charges by critic2 (12 atoms): 248 s on 8 vCPUs (AMD EPYC).", "a crystal's one-shot HSE06 single point in VASP, after one in r²SCAN+rVV10, 3 runs (12 atoms): 81 to 210 s each on 8 vCPUs (AMD EPYC, Intel Xeon).", "a crystal's HSE06 single point in VASP, after one in r²SCAN+rVV10 (12 atoms): 675 s on 16 vCPUs (Intel Xeon).", "a crystal's single points in VASP, in r²SCAN+rVV10, r²SCAN, PBEsol and the LDA, with Bader's charges by critic2, 2 runs (12 atoms): 173 to 322 s each on 16 vCPUs (AMD EPYC).", "a crystal's HSE06 single point in VASP, after one in r²SCAN+rVV10, 2 runs (12 atoms): 929 to 1,225 s each on 32 vCPUs (AMD EPYC).", "a molecule's r²SCAN+rVV10 relaxation in VASP, and its single points in the other functionals (4 atoms): 344 s on 16 vCPUs (Intel Xeon)."]}